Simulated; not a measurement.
{"formula": "Ti10Ge7", "space_group": "P-31m", "property": "relaxed structure and formation energy", "method": {"name": "r²SCAN", "program": "dft", "known_error": "On alloys and other crystals with few anions or none in our tests, it missed measured formation enthalpies by 0.05 eV per atom and volumes by 1.5% on average. Its competing phases and elements may have used one too. Put on one zero, their energies agreed within 0.13 meV per atom in nine of ten, but about one magnetic run in fifty ended in another state."}, "notes": ["A learned potential took the relaxation's first steps, and DFT finished it. No distortion of lower symmetry was looked for, except any that an order of spins or orbitals brings, so the crystal may be unstable against one.", "The hull is built from a list of measured and predicted phases of these elements, in the same method. Most of those were relaxed by a learned potential and then loosely by DFT, which in a few left the potential's cell as it was.", "In our tests the cohesive energies of 22 transition metals missed by 0.4 eV per atom on average, and a compound carries its elements' errors in proportion.", "The states at the Fermi level are averaged over about 0.1 eV.", "A label such as Ti1 counts that element's sites, in the structure's order.", "The formation energy is relative to ω-Ti (lower in r²SCAN than its usual form) and diamond Ge.", "Our list of phases has no other structure of this formula, so none was compared."], "caution": "Some of these results are doubtful; see the notes after them.", "values": {"formation_energy_eV_per_atom": -0.738, "energy_above_hull_meV_per_atom": 5, "cohesive_energy_eV_per_atom": 5.09, "band_gap_eV": 0.0, "states_at_fermi_level_per_eV_per_atom": 0.52, "unenhanced_sommerfeld_coefficient_mJ_per_K2_per_mol_of_atoms": 1.21, "density_g_per_cm3": 6.05, "volume_Å3_per_atom": 15.94, "magnetic_order": "antiferromagnetic", "kind_of_order_is_decided_in_this_method": false, "net_moment_μB_per_formula_unit": 0.0, "dimensions_of_bonding": 3, "is_polar": false, "nearest_neighbours_Å": {"Ti–Ge": 2.47, "Ti–Ti": 2.66}, "neighbours": {"Ti1": "8 Ti (2 at 2.66 and 6 at 3.17 Å) and 6 Ge at 2.71 Å", "Ti2": "8 Ti (2 at 2.66 and 6 at 3.12 Å) and 6 Ge at 2.73 Å", "Ti3": "6 Ge at 2.47 to 2.87 Å and 6 Ti (2 at 3.12, 2 at 3.17 and 2 at 3.25 Å)", "Ge1": "6 Ti at 2.47 Å [octahedron]", "Ge2": "9 Ti at 2.64 to 2.87 Å and 3 Ge (1 at 3.14, 1 at 3.18 and 1 at 3.26 Å)"}, "lowest_mixture_of_other_formulas": [{"formula": "Ti5Ge4", "space_group": "Pnma", "share_of_atoms": 0.529, "formation_energy_eV_per_atom": -0.737, "structure_is_from": "the Materials Project"}, {"formula": "Ti5Ge3", "space_group": "P6_3/mcm", "share_of_atoms": 0.471, "formation_energy_eV_per_atom": -0.75, "structure_is_from": "the Materials Project"}], "energy_above_that_mixture_meV_per_atom": 5}, "structure": {"cell": {"a": 7.674, "c": 5.312}, "sites": [["Ti", "2c", "1/3", "2/3", 0], ["Ti", "2d", "1/3", "2/3", 0.5], ["Ti", "6k", 0.266, 0, 0.2621], ["Ge", "1a", 0, 0, 0], ["Ge", "6k", 0.3886, 0, 0.7525]], "relaxed_in": "r²SCAN", "before_relaxation": {"source": "a guess, made by putting other elements into another crystal's structure, and relaxing or resizing it with learned potentials", "space_group": "P-31m", "cell": {"a": 7.675, "c": 5.316}, "sites": [["Ti", "2c", "1/3", "2/3", 0], ["Ti", "2d", "1/3", "2/3", 0.5], ["Ti", "6k", 0.264, 0, 0.2665], ["Ge", "1a", 0, 0, 0], ["Ge", "6k", 0.389, 0, 0.7521]]}}, "notes_on_the_results": {"notes": ["The relaxed crystal is itself among the listed phases, one built by analogy with a form of Zr₁₀Sn₇.", "The magnetic order is undecided, since the lowest states are too close to rank with confidence. Only some starts reach its moments, and DFT often gives such a metal moments that the real one lacks, so this one's may not be real."]}, "run_times": {"relaxation_and_ground_state": ["The learned potential PET-MAD, first guess at the structure, which DFT may not use (17 atoms): 15 s on 4 vCPUs (Intel Xeon).", "r²SCAN single point, 4 runs (17 atoms): from 16 s (175 k-points, light settings) to 23 s (200 k-points, light settings) on 4 vCPUs (AMD EPYC), summing to 79 s.", "r²SCAN single point, 11 runs: from 10 s (17 atoms, 175 k-points, spin-polarised, light settings) to 63 s (34 atoms, 96 k-points, spin-polarised, light settings) on 16 vCPUs (AMD EPYC), summing to 4.5 min.", "r²SCAN relaxation, 4 runs: from 14 s (17 atoms, 175 k-points, 5 steps) to 1.9 min (34 atoms, 81 k-points, spin-polarised, 4 steps) on 16 vCPUs (AMD EPYC), summing to 4.6 min.", "r²SCAN single point with band energies (34 atoms, 245 k-points, bands at 70 k-points, spin-polarised): 4.3 min on 16 vCPUs (AMD EPYC).", "Together these used 3.7 vCPU-hours."]}}